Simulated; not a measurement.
{"formula": "CuAlCr4Te8", "space_group": "F-43m", "property": "lattice thermal conductivity", "of": {"temperature_K": 600}, "method": {"name": "the phonons' Boltzmann equation with three-phonon, four-phonon and isotope scattering but none by spins, and wave-like tunnelling between branches, on forces from r²SCAN+rVV10", "program": "The DFT code, phono3py 4.13 and FourPhonon 1.3, with our own scripts for the force constants", "known_error": "In our test of r²SCAN near 300 K on 44 crystals that are bonded in three dimensions, it lay typically 13% above single crystals' measured values and 50% above polycrystals', and one in ten was off by a factor of 2. None of those was a metal or a magnet, or held hydrogen."}, "notes": ["The crystal is taken as perfectly ordered, and any mixing of its elements on one kind of site, as in a solid solution, would usually lower the conductivity, and greatly if their masses differ widely.", "The conductivity is a mean over directions, for the perfect lattice as it is at 0 K, whether or not that survives to this temperature.", "The strongest bonds set the cubic forces' share, which says little of a loosely held atom.", "The carriers' medians are weighted by the heat that each mode carries, and that of the free path needn't be the product of the other two. These medians follow whichever modes still carry the heat, so more scattering can raise them.", "Branches are counted from the lowest at each wavevector.", "The phonons' mesh has 729 wavevectors, and a listed mode's share of the heat is that of all its equivalent wavevectors together. The modes nearest Γ also stand for the longer waves that the mesh misses, so their shares, and those of the lowest frequencies, depend on the mesh.", "Tunnelling between branches is in the conductivity, and is left out of the shares of the heat and of the medians.", "An element's sites are numbered in the order in which the structure lists them.", "The heat capacity and the diffusivity too are the vibrations' alone.", "Wavevectors q are in the reciprocal axes of the conventional cell.", "The values leave out spin–orbit coupling.", "The remaining notes are on the crystal's structure and ground state.", "The ground state's band edges weren't searched for again with spin–orbit coupling, so its gap with that may be too wide. The ground state's two gaps alone don't show whether spin–orbit coupling has inverted the bands.", "Without a U, the gap in r²SCAN+rVV10 of a compound with moments on an open d shell can be several times too narrow.", "With spin–orbit coupling a gap in r²SCAN+rVV10 is usually too narrow, unless the bands are inverted, so it needn't be nearer the real one than the gap without.", "r²SCAN+rVV10 can choose the wrong magnetic order, or give one to a crystal that really has none."], "caution": "Some of these results are doubtful; see the notes after them.", "values": {"conductivity_W_per_m_K": 4.3, "isotopically_pure_conductivity_W_per_m_K": 4.4, "conductivity_in_100_nm_grains_W_per_m_K": 2.4, "frequency_below_which_heat_is_carried_in_100_nm_grains_cm-1": {"50%": 46, "90%": 89}, "percent_of_heat_by_the_lowest_three_branches_in_100_nm_grains": 72, "lattice_thermal_diffusivity_mm2_per_s": 2.7, "isochoric_heat_capacity_MJ_per_m3_K": 1.58, "heat_carriers": {"median_free_path_nm": 64, "median_speed_km_per_s": 2.0, "median_lifetime_ps": 27, "percent_of_heat_capacity_that_carries_half_the_heat": 0.93}, "frequency_below_which_heat_is_carried_cm-1": {"50%": 37, "90%": 76}, "percent_of_heat_by_frequency_cm-1": {"0 to 20": 15, "20 to 30": 22, "30 to 40": 17, "40 to 50": 17, "50 to 60": 10, "60 to 70": 6, "70 to 80": 5, "80 to 90": 3, "over 90": 5}, "percent_of_heat_by_branch": {"1": 24, "2": 32, "3": 27, "4": 2, "5": 2, "6": 3, "7 to 42": 10}, "modes_that_carry_the_most_heat": [{"branch": 3, "at": "q = (1/9, 1/9, 1/9)", "equivalent_wavevectors": 8, "frequency_cm-1": 24, "speed_km_per_s": 4.1, "lifetime_ps": 92, "percent_of_heat": 8.4}, {"branch": 3, "at": "q = (1/3, 1/9, 1/9)", "equivalent_wavevectors": 24, "frequency_cm-1": 43, "speed_km_per_s": 3.6, "lifetime_ps": 27, "percent_of_heat": 4.0}, {"branch": 1, "at": "q = (2/9, 0, 0)", "equivalent_wavevectors": 6, "frequency_cm-1": 15, "speed_km_per_s": 2.2, "lifetime_ps": 180, "percent_of_heat": 3.4}, {"branch": 2, "at": "q = (2/9, 0, 0)", "equivalent_wavevectors": 6, "frequency_cm-1": 15, "speed_km_per_s": 2.2, "lifetime_ps": 180, "percent_of_heat": 3.4}, {"branch": 2, "at": "q = (2/9, 2/9, 0)", "equivalent_wavevectors": 12, "frequency_cm-1": 21, "speed_km_per_s": 2.2, "lifetime_ps": 100, "percent_of_heat": 3.4}, {"branch": 3, "at": "q = (2/9, 2/9, 0)", "equivalent_wavevectors": 12, "frequency_cm-1": 37, "speed_km_per_s": 3.7, "lifetime_ps": 37, "percent_of_heat": 3.2}, {"branch": 2, "at": "q = (1/9, 1/9, 1/9)", "equivalent_wavevectors": 8, "frequency_cm-1": 12, "speed_km_per_s": 2.0, "lifetime_ps": 140, "percent_of_heat": 3.2}, {"branch": 1, "at": "q = (1/9, 1/9, 1/9)", "equivalent_wavevectors": 8, "frequency_cm-1": 12, "speed_km_per_s": 2.0, "lifetime_ps": 140, "percent_of_heat": 3.2}], "heat_capacity_weighted_anharmonic_linewidth_percent_of_frequency": 3.5, "that_linewidth_without_four_phonon_scattering_percent": 0.8, "cubic_forces_at_classical_thermal_displacements_percent_of_harmonic": 27, "four_phonon_percent_of_heat_carrying_phonons_scattering": 12, "tunnelling_percent_of_conductivity": 3}, "structure": {"cell": {"a": 11.305}, "sites": [["Cu", "4a", 0, 0, 0], ["Al", "4c", 0.25, 0.25, 0.25], ["Cr", "16e", 0.6285, 0.6285, 0.6285], ["Te", "16e", 0.384, 0.384, 0.384], ["Te", "16e", 0.8679, 0.8679, 0.8679]], "relaxed_in": "r²SCAN+rVV10", "starting_structure": "a calculated one, made by putting other elements into a structure from the Materials Project or the Crystallography Open Database and relaxing it with the learned potential PET-OMat"}, "ground_state": {"method": "r²SCAN+rVV10", "program": "dft", "energy_above_hull_meV_per_atom": 0, "magnetic_order": "antiferromagnetic", "kind_of_order_is_decided_in_this_method": false}, "notes_on_the_results": {"notes": ["The force constants were fitted to the forces in 28 randomly displaced supercells, without the long-range forces of Born charges, which couldn't be calculated.", "The forces are those of the antiferromagnetic state that was calculated, at 0 K. Its spins then have less symmetry than the crystal, so the fit averages the force constants over their domains, and misses the harmonic forces by 2.2%. Heat that the spins carry is left out, and so is their scattering of phonons. That scattering would lower the lattice's part, above all where the spins are disordered. In our test at 300 K, MnF₂, MnO and MnTe, and NiO and Fe₂O₃ with a U, came out at 0.7 to 1.4 times their measured conductivities, but Cr₂O₃ at 3.4 times.", "The conductivity would be 15% higher without four-phonon scattering, and 1% lower in the relaxation-time approximation.", "Our own correction for the longest sound waves, which phono3py's mesh samples poorly, gives 12% of the conductivity.", "The grains' walls are taken to scatter every phonon. The conductivity in grains includes 0.14 W/(m K) of tunnelling, which was calculated again with the walls' scattering added to the modes' widths.", "Tunnelling isn't calculated again for the mean values without four-phonon scattering and with one isotope of each element, but is held at 0.15 W/(m K).", "By the fitted force constants, the lowest optical mode at Γ is 72 cm⁻¹, with 82% of its kinetic energy on Te (44% on Te2 and 38% on Te1) and 18% on Cr; and the lowest mode of the waves that double the cell, at L, is 42 cm⁻¹, moving the atoms mostly across the wavevector, with 80% of its kinetic energy on Te (44% on Te2 and 36% on Te1) and 16% on Cr. A mode can be low because its atoms are heavy, so these shares needn't show which atom is held most loosely.", "A separate calculation of its harmonic spectrum, by frozen waves, found no imaginary mode at its own wavevectors.", "The remaining notes are on the crystal's structure and ground state.", "The magnetic order is undecided, since the lowest states are too close to rank with confidence.", "The gap depends on the order: in r²SCAN+rVV10 and on the same k-points, another state, with a net moment of 12.0 μB per formula unit, has no gap."]}, "run_times": {"this_property": ["Drawing of randomly displaced supercells: 2 s on 4 vCPUs (AMD EPYC).", "r²SCAN+rVV10 single point, 32 runs (spin-polarised): from 1.9 min (84 atoms, 12 k-points) to 7.5 min (140 atoms, 20 k-points) on 16 vCPUs (AMD EPYC), summing to 2.0 h.", "PBEsol+U single point, 6 runs (28 atoms, 18 k-points, spin-polarised): 33 to 96 s each on 4 vCPUs (AMD EPYC), summing to 7.2 min.", "PBEsol+U single point (28 atoms, 150 k-points, spin-polarised): 40 s on 16 vCPUs (AMD EPYC).", "PBEsol+U search for the lowest filling of the orbitals (28 atoms, 4 k-points, spin-polarised, light settings): 18 s on 4 vCPUs (AMD EPYC).", "PBEsol+U relaxation, 2 runs (28 atoms, spin-polarised): 42 s (64 k-points, 2 steps) and 50 s (36 k-points, 5 steps) on 16 vCPUs (AMD EPYC).", "PBEsol+U single point with band energies, 2 runs (28 atoms, 150 k-points, spin-polarised): 86 s (bands at 14 k-points) and 2.1 min (bands at 58 k-points) on 16 vCPUs (AMD EPYC).", "phono3py and FourPhonon, phonon Boltzmann transport with three-phonon scattering and randomly sampled four-phonon processes, after a fit of force constants to given forces (14 atoms, 729 three-phonon q-points): 97 s on 16 vCPUs (AMD EPYC).", "Together these used 35 vCPU-hours."]}}